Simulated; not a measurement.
{"formula": "Au2Zn2In", "space_group": "I4/mmm", "property": "Bader charges", "method": {"name": "r²SCAN, with Bader's analysis of the density", "program": "our DFT code", "known_error": "In our tests on over 100 crystals, our DFT code's and VASP's mean charges of an element differed by 0.01 e in the median, and by about 0.3 e at most, in perchlorates, where our DFT code's match a calculation with all the electrons."}, "notes": ["A Bader charge is not an oxidation state: in a salt it's usually smaller, and in an alloy it also counts how the atoms share the space.", "Our own script averages the atoms' charges, and gives any maximum of the density on a bond between two like atoms of a non-metal or metalloid to those atoms.", "Electrons between the atoms, as in an electride, count as an atom's unless the density has a maximum there.", "The values leave out spin–orbit coupling."], "values": {"mean_charges_e": {"Au": -0.79, "Zn": 0.43, "In": 0.73}, "mean_basin_volumes_Å3": {"Au": 23.0, "Zn": 13.4, "In": 19.1}}, "structure": {"cell": {"a": 3.733, "c": 13.183}, "sites": [["Au", "4e", 0, 0, 0.3924], ["Zn", "4d", 0, 0.5, 0.25], ["In", "2a", 0, 0, 0]], "relaxed_in": "r²SCAN", "starting_structure": "a calculated one from the Alexandria database"}, "ground_state": {"method": "r²SCAN", "program": "our DFT code", "energy_above_hull_meV_per_atom": 58, "magnetic_order": "none"}, "run_times": {"this_property": ["Our DFT code, r²SCAN single point with Bader charges (5 atoms, 1,125 k-points): 12 s on 4 vCPUs (AMD EPYC)."]}}